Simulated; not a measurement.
{"formula": "CaNb2F11", "space_group": "Ibam", "property": "phonon spectrum", "method": {"name": "harmonic phonons by finite displacements in r²SCAN", "program": "Our DFT code for the forces and phonopy 4.13 for the interpolation, with our own scripts for the force constants and sums", "known_error": "In our tests of r²SCAN, 11 of 136 crystals with a measured structure had an imaginary mode, and in 7 crystals whose lowest mode was at 20i to 73i cm⁻¹, VASP's lay within 9 cm⁻¹ of it."}, "notes": ["The force constants are from frozen waves at 5 distinct wavevectors, on a superlattice that is at least 15 Å across. The softest waves were calculated again with more k-points.", "The electrons are smeared by 0.15 eV, which weakens any anomaly that comes from the Fermi surface.", "The zone's boundary is listed only where a wave doubles the cell.", "The k-points can move a metal's low modes far: in our tests a denser mesh raised one by half in one metal, and made a large imaginary one real in another.", "The spectrum is that of this magnetic state, and weak moments that the real metal lacks could hide an instability.", "The dispersion's lines are in the reciprocal axes of the conventional cell, and run from Γ up to the wave that doubles the primitive cell. A point with * is interpolated, which is least sure for the lowest branches, and can make a real mode imaginary.", "A negative frequency is an imaginary one.", "Wavevectors q are in the reciprocal axes of the conventional cell.", "The remaining notes are on the crystal's structure and ground state.", "Without a U, r²SCAN can turn an insulating oxide or halide with moments into a metal.", "r²SCAN can give a metal moments that are too large, or that the real one lacks, and can choose the wrong order."], "caution": "Some of these results are doubtful; see the notes after them.", "values": {"has_imaginary_modes": true, "most_imaginary_frequency_cm-1": -38, "most_imaginary_at": "Γ", "highest_frequency_cm-1": 677, "optical_frequencies_at_gamma_cm-1": [-38, -29, 40, 47, 72, 83, 89, 94, 97, 103, 112, 115, 116, 119, 128, 133, 140, 149, 151, 158, 170, 174, 177, 183, 185, 195, 198, 202, 208, 210, 213, 214, 218, 225, 226, 231, 233, 242, 242, 246, 266, 269, 275, 277, 287, 288, 288, 290, 293, 304, 314, 320, 329, 332, 341, 357, 372, 378, 393, 409, 426, 441, 445, 468, 472, 472, 478, 480, 503, 517, 520, 521, 525, 547, 554, 557, 562, 562, 569, 579, 643], "frequencies_at_zone_boundary_cm-1": {"q = (0, 0, 1)": [-29, 34, 55, 59, 63, 70, 70, 82, 85, 85, 87, 94, 100, 101, 104, 106, 125, 129, 130, 137, 162, 164, 167, 180, 182, 183, 191, 193, 198, 200, 205, 214, 216, 216, 219, 220, 221, 228, 231, 233, 241, 243, 247, 254, 254, 259, 271, 274, 285, 287, 288, 296, 297, 304, 317, 330, 343, 343, 356, 375, 378, 392, 411, 431, 447, 452, 466, 480, 482, 483, 493, 500, 501, 516, 523, 524, 525, 530, 532, 542, 549, 556, 661, 677], "q = (1/2, 1/2, 0)": [-16, 36, 41, 57, 68, 72, 75, 75, 78, 86, 90, 95, 103, 106, 113, 119, 141, 142, 151, 154, 158, 159, 163, 165, 169, 176, 178, 182, 184, 195, 206, 209, 210, 211, 215, 218, 228, 230, 233, 237, 242, 246, 248, 250, 256, 259, 267, 276, 288, 292, 293, 306, 309, 323, 324, 324, 326, 331, 359, 359, 394, 397, 418, 422, 456, 457, 458, 468, 474, 484, 485, 506, 509, 514, 514, 528, 531, 535, 544, 551, 560, 576, 627, 652], "q = (1/2, 0, 1/2)": [26, 26, 44, 44, 62, 62, 75, 75, 89, 89, 104, 104, 106, 106, 119, 119, 134, 134, 149, 149, 160, 160, 168, 168, 174, 174, 177, 177, 191, 191, 202, 202, 206, 206, 216, 216, 221, 221, 232, 232, 245, 245, 261, 261, 264, 264, 268, 268, 290, 290, 298, 298, 313, 313, 322, 322, 330, 330, 360, 360, 394, 394, 420, 420, 454, 454, 463, 463, 476, 476, 501, 501, 512, 512, 523, 523, 529, 529, 552, 552, 563, 563, 643, 643], "q = (0, 1/2, 1/2)": [33, 33, 46, 46, 60, 60, 70, 70, 80, 80, 97, 97, 106, 106, 109, 109, 128, 128, 129, 129, 143, 143, 166, 166, 177, 177, 190, 190, 192, 192, 204, 204, 215, 215, 223, 223, 230, 230, 238, 238, 244, 244, 253, 253, 258, 258, 278, 278, 290, 290, 293, 293, 314, 314, 323, 323, 338, 338, 355, 355, 391, 391, 421, 421, 443, 443, 473, 473, 482, 482, 494, 494, 510, 510, 523, 523, 533, 533, 550, 550, 559, 559, 646, 646]}, "dispersion_cm-1": {"(ζ, 0, 0)": {"ζ = 0": [-38, -29, 0, 0, 0, 40, 47, 72, 83, 89, 94, 97, 103, 112, 115, 116, 119, 128, 133, 140, 149, 151, 158, 170, 174, 177, 183, 185, 195, 198, 202, 208, 210, 213, 214, 218, 225, 226, 231, 233, 242, 243, 246, 266, 269, 275, 277, 287, 288, 288, 290, 293, 304, 314, 320, 329, 332, 341, 357, 372, 378, 393, 409, 426, 441, 445, 468, 472, 472, 478, 480, 503, 517, 520, 521, 525, 547, 554, 557, 562, 562, 569, 579, 643], "ζ = 1/6*": [-38, -29, 23, 31, 41, 48, 50, 75, 83, 87, 93, 94, 104, 109, 111, 118, 128, 132, 136, 143, 151, 157, 158, 163, 172, 174, 183, 184, 193, 199, 206, 209, 210, 213, 215, 219, 221, 224, 224, 233, 240, 246, 247, 262, 269, 274, 278, 284, 285, 294, 294, 296, 303, 314, 322, 326, 331, 339, 357, 370, 382, 394, 412, 425, 442, 447, 466, 471, 472, 476, 482, 503, 517, 518, 524, 526, 545, 551, 552, 559, 562, 567, 591, 644], "ζ = 1/2*": [-27, -18, 48, 55, 63, 74, 78, 80, 84, 92, 99, 103, 104, 117, 117, 119, 131, 137, 149, 151, 153, 156, 170, 173, 173, 175, 177, 179, 184, 192, 196, 200, 210, 210, 215, 216, 218, 226, 231, 235, 245, 248, 251, 263, 264, 266, 267, 269, 289, 290, 294, 304, 306, 320, 322, 323, 329, 331, 359, 360, 393, 395, 418, 421, 454, 454, 462, 466, 474, 477, 488, 510, 514, 519, 523, 528, 530, 536, 542, 553, 555, 560, 636, 652], "ζ = 1": [-29, 34, 55, 59, 63, 70, 70, 82, 85, 85, 87, 94, 100, 101, 104, 106, 125, 129, 130, 137, 162, 164, 167, 180, 182, 183, 191, 193, 198, 200, 205, 214, 216, 216, 219, 220, 221, 228, 231, 233, 241, 243, 247, 254, 254, 259, 271, 274, 285, 287, 288, 296, 297, 304, 317, 330, 343, 343, 356, 375, 378, 392, 411, 431, 447, 452, 466, 480, 482, 483, 493, 500, 501, 516, 523, 524, 525, 530, 532, 542, 549, 556, 661, 677]}, "(0, ζ, 0)": {"ζ = 0": [-38, -29, 0, 0, 0, 40, 47, 72, 83, 89, 94, 97, 103, 112, 115, 116, 119, 128, 133, 140, 149, 151, 158, 170, 174, 177, 183, 185, 195, 198, 202, 208, 210, 213, 214, 218, 225, 226, 231, 233, 242, 243, 246, 266, 269, 275, 277, 287, 288, 288, 290, 293, 304, 314, 320, 329, 332, 341, 357, 372, 378, 393, 409, 426, 441, 445, 468, 472, 472, 478, 480, 503, 517, 520, 521, 525, 547, 554, 557, 562, 562, 569, 579, 643], "ζ = 1/2*": [-28, 42, 45, 53, 55, 60, 78, 79, 84, 85, 93, 96, 102, 105, 106, 110, 126, 128, 130, 131, 144, 145, 155, 164, 175, 181, 187, 194, 201, 204, 205, 205, 209, 216, 221, 222, 225, 230, 237, 238, 238, 240, 248, 259, 261, 263, 273, 283, 290, 291, 294, 295, 307, 317, 320, 328, 336, 338, 354, 356, 390, 392, 420, 423, 442, 444, 473, 475, 476, 483, 484, 508, 509, 511, 519, 530, 536, 541, 543, 548, 549, 559, 643, 652], "ζ = 1": [-29, 34, 55, 59, 63, 70, 70, 82, 85, 85, 87, 94, 100, 101, 104, 106, 125, 129, 130, 137, 162, 164, 167, 180, 182, 183, 191, 193, 198, 200, 205, 214, 216, 216, 219, 220, 221, 228, 231, 233, 241, 243, 247, 254, 254, 259, 271, 274, 285, 287, 288, 296, 297, 304, 317, 330, 343, 343, 356, 375, 378, 392, 411, 431, 447, 452, 466, 480, 482, 483, 493, 500, 501, 516, 523, 524, 525, 530, 532, 542, 549, 556, 661, 677]}, "(0, 0, ζ)": {"ζ = 0": [-38, -29, 0, 0, 0, 40, 47, 72, 83, 89, 94, 97, 103, 112, 115, 116, 119, 128, 133, 140, 149, 151, 158, 170, 174, 177, 183, 185, 195, 198, 202, 208, 210, 213, 214, 218, 225, 226, 231, 233, 242, 243, 246, 266, 269, 275, 277, 287, 288, 288, 290, 293, 304, 314, 320, 329, 332, 341, 357, 372, 378, 393, 409, 426, 441, 445, 468, 472, 472, 478, 480, 503, 517, 520, 521, 525, 547, 554, 557, 562, 562, 569, 579, 643], "ζ = 1/2*": [5, 27, 28, 39, 48, 59, 62, 75, 81, 84, 86, 93, 102, 109, 109, 112, 121, 127, 129, 142, 147, 160, 162, 174, 181, 184, 187, 190, 192, 204, 205, 209, 213, 214, 217, 218, 223, 229, 231, 236, 237, 242, 243, 255, 267, 271, 272, 282, 287, 287, 288, 296, 301, 312, 316, 331, 335, 343, 357, 374, 376, 393, 410, 429, 446, 446, 466, 475, 477, 480, 491, 500, 511, 518, 524, 524, 527, 538, 539, 543, 564, 567, 633, 660], "ζ = 1": [-29, 34, 55, 59, 63, 70, 70, 82, 85, 85, 87, 94, 100, 101, 104, 106, 125, 129, 130, 137, 162, 164, 167, 180, 182, 183, 191, 193, 198, 200, 205, 214, 216, 216, 219, 220, 221, 228, 231, 233, 241, 243, 247, 254, 254, 259, 271, 274, 285, 287, 288, 296, 297, 304, 317, 330, 343, 343, 356, 375, 378, 392, 411, 431, 447, 452, 466, 480, 482, 483, 493, 500, 501, 516, 523, 524, 525, 530, 532, 542, 549, 556, 661, 677]}}, "density_of_states": {"bin_width_cm-1": 40, "percent_of_modes": [2, 7, 9, 7, 10, 12, 9, 8, 6, 3, 2, 6, 6, 8, 1, 1, 2], "percent_imaginary": 0.8}, "mean_frequency_cm-1": null, "zero_point_energy_meV_per_atom": null, "vibrational_entropy_J_per_K_mol_atoms": null, "isochoric_heat_capacity_J_per_K_mol_atoms": null}, "structure": {"cell": {"a": 7.649, "b": 9.839, "c": 10.565}, "sites": [["Ca", "4a", 0, 0, 0.25], ["Nb", "8j", 0.1352, 0.3191, 0], ["F", "4d", 0.5, 0, 0], ["F", "8j", 0.1323, 0.7163, 0], ["F", "16k", 0.0985, 0.1869, 0.134], ["F", "16k", 0.2402, 0.0756, 0.373]], "relaxed_in": "r²SCAN", "starting_structure": "a calculated one from the Alexandria database"}, "ground_state": {"method": "r²SCAN", "program": "our DFT code", "energy_above_hull_meV_per_atom": 15, "magnetic_order": "ferromagnetic", "kind_of_order_is_decided_in_this_method": false}, "notes_on_the_results": {"notes": ["There are imaginary modes at 3 of the 5 wavevectors that were calculated. The lowest calculated mode is 38i cm⁻¹ at Γ. It has 97% of its kinetic energy on F. F moves furthest. So in r²SCAN the crystal would distort at 0 K, but that functional can invent such a mode in a magnetic metal. In our test it gave a stable ferromagnet (hcp Co) a mode of about 250i cm⁻¹ in two codes, where PBEsol has a real one at 266 cm⁻¹.", "The sums over the modes don't count as values, since they need every mode to be real. With every imaginary mode, which is 0.8% of all, taken as a real one of the same size, the sums over the zone give a mean frequency of 281 cm⁻¹, a zero-point energy of 52.3 meV per atom, and at 298 K an entropy of 25.1 and a heat capacity of 20.8 J/(K·mol of atoms). The lowest gap in the spectrum runs from 344 to 352 cm⁻¹.", "It's calculated as a metal, without LO–TO splitting, so if the real crystal has a gap, the top of each band of modes may be too low.", "The forces are those of its calculated ferromagnetic order at 0 K.", "The remaining notes are on the crystal's structure and ground state.", "The magnetic order is undecided, since the lowest states are too close to rank with confidence."]}, "run_times": {"this_property": ["Our DFT code, r²SCAN single point, 216 runs (spin-polarised): from 30 s (28 atoms, 128 k-points) to 13 min (56 atoms, 128 k-points) on 16 vCPUs, summing to 15 h.", "phonopy, phonon spectrum and thermal properties from given force constants (28 atoms): 2 s on 4 vCPUs (AMD EPYC).", "phonopy, phonon density of states from given force constants (28 atoms): 1 s on 4 vCPUs (AMD EPYC).", "phonopy, phonon dispersion from given force constants (28 atoms): 1 s on 4 vCPUs (AMD EPYC).", "Together these used 244 vCPU-hours."]}}